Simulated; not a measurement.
{"material": "amorphous Al₄₄Hf₃₇Mg₁₉ oxide", "family": "amorphous high-κ oxides", "design": {"base": "Al", "second": "Mg", "second_percent": 19, "third": "Hf", "third_percent": 37, "fourth": null, "fourth_percent": 0, "nitrogen": 0}, "nominal_atomic_percent": {"Al": 16.99, "Hf": 14.29, "Mg": 7.34, "O": 61.39}, "method": "One cell of this glass, which learned potentials quenched from the melt and DFT then relaxed. One cell's values scatter about the glass's. Springs kept the hot anions from pairing. So fast a quench leaves more disorder than a real glass has, and the composition may really crystallise or unmix. VASP then calculated the cells in r²SCAN+rVV10 at one k-point, without spin. A cell counts as relaxed if no force is over 0.15 eV/Å. A learned potential proposes how the ions follow a strain or a field, and directions in which it slides are pinned. That can leave one cell's modulus a fifth too high. The moduli are Voigt's averages, an upper bound. Neighbours are counted within 1.32 times the cation's usual distance to its three nearest anions, and their means are over the cations. The mean bond length averages each kind of bond's median. The formation energy is from the elements' crystals and molecules, whose runs had their own cutoff and k-meshes, with no correction. The electrons' responses are plain r²SCAN's. The spectrum is of independent electrons on a finer mesh, with the empty bands raised by HSE06's shift. Tauc's line is fitted where α is 30,000 to 200,000 per cm, and no gap is given where it ends well below the cells' lowest transitions. The index is at 633 nm, from ε∞ in a finite field, with that spectrum's dispersion.", "check_against_measurements": {"summary": "Against measurements on dense films and bulk glasses of oxides and oxynitrides, this method's mean error, and its root-mean-square error in a change, were: density 1% low and 5% (45 cases); Young's modulus 18% low and 21% (29 cases); index 1% high and 3% (34 cases); dielectric constant κ 3% low and 37% (76 cases); Tauc gap 13% low and 23% (31 cases, and 1 with no value). Over amorphous materials of all sorts, they were 1% high and 2% for 50 bond lengths, and 1% high and 13% for 53 coordination numbers. No formation energy or thermal conductivity was compared.", "properties": {"density": {"bar": "met", "least_change_taken_as_resolved": "12%"}, "Young's modulus": {"bar": "missed, with an error in a change of 21% (23% among films), against a bar of 11% and 64% for predicting no change", "least_change_taken_as_resolved": "26%"}, "refractive index": {"bar": "missed, with an error in a change of 4.1% among films, against a bar of 3.5% and 19% for predicting no change", "least_change_taken_as_resolved": "7%"}, "dielectric constant κ": {"bar": "missed, with an error in a change of 37% (45% among films), against a bar of 15% and 90% for predicting no change", "least_change_taken_as_resolved": "57%"}, "Tauc gap": {"bar": "missed, with an error in a change of 23%, against a bar of 9% and 39% for predicting no change", "least_change_taken_as_resolved": "26%"}, "mean bond length": {"bar": "missed, with an error in a change of 2.7% among films, against a bar of 2% and 22% for predicting no change", "least_change_taken_as_resolved": "4%"}, "mean coordination number": {"bar": "missed, with an error in a change of 13% (15% among films), against a bar of 10% and 69% for predicting no change", "least_change_taken_as_resolved": "17%"}}}, "atoms_in_the_cell": {"Al": 18, "Hf": 14, "Mg": 8, "O": 63}, "density_g_per_cm3": 5.92, "youngs_modulus_gpa": 155.915, "mean_coordination": 5.35, "mean_bond_length_angstrom": 1.978, "formation_energy_ev_per_atom": -3.368, "bulk_modulus_gpa": 137.301, "shear_modulus_gpa": 59.476, "failures": [], "structure_from_the_learned_potential": {"cubic_cell_side_angstrom": 10.557, "positions_angstrom": {"Al": [[7.473, 4.626, 2.505], [6.298, 9.425, 1.14], [7.446, 7.755, 3.1], [8.904, 3.879, 6.307], [9.481, 2.695, 9.174], [4.949, 0.174, 6.814], [8.91, 0.263, 1.91], [1.798, 3.17, 10.241], [10.008, 3.529, 1.138], [7.105, 1.53, 6.493], [8.848, 2.572, 3.534], [5.731, 4.411, 6.703], [3.191, 8.4, 10.46], [3.654, 5.628, 8.78], [3.207, 1.76, 2.241], [8.951, 8.663, 0.302], [0.94, 0.463, 0.137], [0.61, 8.695, 6.006]], "Hf": [[8.968, 9.699, 4.654], [2.907, 2.73, 5.543], [2.51, 5.483, 1.519], [5.041, 3.709, 0.672], [2.412, 5.921, 4.822], [6.471, 7.763, 9.236], [6.082, 1.378, 3.249], [3.661, 7.95, 7.049], [8.668, 10.054, 8.229], [7.861, 7.071, 6.402], [9.201, 6.064, 9.731], [2.166, 0.291, 8.007], [4.119, 9.012, 3.754], [0.609, 7.939, 2.545]], "Mg": [[0.89, 7.951, 8.999], [3.947, 2.697, 8.606], [9.942, 5.71, 4.026], [1.282, 0.268, 3.484], [5.266, 5.674, 4.29], [1.1, 4.803, 7.506], [10.34, 1.404, 6.395], [6.609, 1.001, 9.799]], "O": [[3.602, 5.313, 3.165], [6.812, 4.361, 0.974], [1.829, 0.796, 1.614], [2.778, 7.259, 9.171], [1.754, 8.814, 7.272], [0.158, 6.148, 8.541], [2.197, 9.06, 3.359], [7.129, 8.633, 7.564], [0.369, 10.285, 5.248], [6.752, 0.631, 1.401], [9.068, 4.084, 10.232], [4.339, 0.3, 2.88], [9.811, 10.322, 0.426], [1.845, 9.584, 9.973], [4.829, 2.695, 2.438], [9.549, 2.767, 5.089], [7.772, 6.22, 8.318], [2.402, 1.565, 9.506], [5.918, 1.058, 5.272], [0.224, 2.252, 10.337], [7.221, 3.3, 6.648], [1.596, 1.754, 6.685], [2.433, 1.896, 3.857], [4.037, 5.405, 0.082], [6.359, 0.622, 7.789], [2.411, 4.145, 8.875], [8.535, 0.491, 6.288], [3.989, 9.765, 8.076], [7.174, 3.167, 3.507], [4.975, 8.698, 0.067], [8.364, 1.413, 9.056], [9.47, 8.413, 9.135], [9.546, 2.002, 2.014], [7.721, 7.168, 0.183], [5.759, 8.514, 2.644], [8.008, 9.071, 1.867], [4.971, 6.958, 8.212], [1.004, 7.338, 5.014], [9.961, 3.381, 7.633], [2.937, 3.212, 1.081], [6.894, 6.078, 3.217], [9.116, 5.516, 5.782], [7.297, 9.6, 9.996], [3.925, 1.6, 7.018], [9.251, 4.378, 2.639], [7.365, 8.434, 4.79], [6.332, 5.881, 5.957], [5.193, 2.252, 10.002], [2.455, 7.502, 1.297], [4.27, 9.557, 5.657], [4.5, 4.053, 5.44], [10.18, 9.864, 2.92], [1.57, 4.253, 5.552], [4.892, 4.372, 8.209], [0.053, 0.218, 8.122], [10.265, 7.462, 0.782], [8.156, 0.751, 3.607], [9.461, 8.528, 6.388], [4.02, 7.216, 4.943], [1.105, 5.957, 3.035], [2.758, 6.088, 6.935], [9.314, 7.505, 3.479], [0.887, 4.502, 0.714]]}}, "structure_relaxed_by_dft": {"cubic_cell_side_angstrom": 10.551, "positions_angstrom": {"Al": [[7.471, 4.624, 2.503], [6.295, 9.417, 1.141], [7.449, 7.742, 3.091], [8.908, 3.875, 6.306], [9.469, 2.697, 9.173], [4.947, 0.177, 6.804], [8.898, 0.262, 1.904], [1.784, 3.169, 10.24], [9.99, 3.523, 1.135], [7.101, 1.529, 6.491], [8.84, 2.569, 3.533], [5.735, 4.408, 6.71], [3.19, 8.406, 10.445], [3.65, 5.628, 8.768], [3.218, 1.76, 2.233], [8.939, 8.665, 0.303], [0.943, 0.47, 0.127], [0.608, 8.69, 6.005]], "Hf": [[8.962, 9.691, 4.645], [2.898, 2.726, 5.544], [2.501, 5.48, 1.517], [5.032, 3.715, 0.656], [2.417, 5.921, 4.819], [6.473, 7.752, 9.23], [6.081, 1.379, 3.25], [3.664, 7.948, 7.046], [8.656, 10.045, 8.219], [7.861, 7.069, 6.402], [9.207, 6.076, 9.755], [2.168, 0.285, 7.997], [4.121, 8.995, 3.749], [0.615, 7.948, 2.534]], "Mg": [[0.892, 7.948, 8.987], [3.936, 2.689, 8.607], [9.946, 5.717, 4.027], [1.286, 0.273, 3.478], [5.268, 5.654, 4.291], [1.101, 4.809, 7.496], [10.329, 1.394, 6.393], [6.598, 0.999, 9.788]], "O": [[3.604, 5.313, 3.164], [6.805, 4.358, 0.974], [1.839, 0.796, 1.607], [2.787, 7.267, 9.151], [1.755, 8.808, 7.268], [0.169, 6.138, 8.555], [2.201, 9.053, 3.358], [7.119, 8.634, 7.554], [0.367, 10.273, 5.24], [6.763, 0.632, 1.403], [9.053, 4.084, 10.226], [4.347, 0.292, 2.877], [9.811, 10.309, 0.422], [1.844, 9.581, 9.955], [4.834, 2.695, 2.423], [9.542, 2.759, 5.089], [7.778, 6.233, 8.325], [2.38, 1.562, 9.506], [5.907, 1.063, 5.271], [0.215, 2.251, 10.335], [7.224, 3.301, 6.647], [1.591, 1.741, 6.672], [2.446, 1.89, 3.854], [4.021, 5.413, 0.075], [6.354, 0.625, 7.787], [2.402, 4.137, 8.868], [8.526, 0.488, 6.287], [3.996, 9.755, 8.069], [7.166, 3.165, 3.5], [4.968, 8.71, 0.071], [8.359, 1.408, 9.051], [9.456, 8.396, 9.131], [9.531, 2.002, 2.008], [7.708, 7.171, 0.205], [5.759, 8.498, 2.638], [8.006, 9.069, 1.872], [4.978, 6.946, 8.202], [1.001, 7.33, 5.019], [9.959, 3.371, 7.631], [2.929, 3.225, 1.085], [6.893, 6.07, 3.222], [9.124, 5.515, 5.788], [7.299, 9.59, 9.992], [3.912, 1.594, 7.023], [9.248, 4.377, 2.641], [7.363, 8.429, 4.781], [6.333, 5.874, 5.958], [5.166, 2.224, 10.011], [2.44, 7.506, 1.281], [4.253, 9.564, 5.647], [4.497, 4.04, 5.453], [10.18, 9.866, 2.911], [1.566, 4.25, 5.545], [4.893, 4.362, 8.219], [0.056, 0.211, 8.112], [10.25, 7.45, 0.775], [8.148, 0.751, 3.607], [9.454, 8.523, 6.392], [4.027, 7.212, 4.946], [1.108, 5.97, 3.028], [2.765, 6.074, 6.934], [9.311, 7.504, 3.476], [0.873, 4.504, 0.719]]}}, "run_times": ["melt and quench on the learned potential PET-MAD-S 1.6 (with VASP's single points, to correct its pressure), 6 runs (96 to 104 atoms): 7,247 to 7,843 s each on 4 vCPUs (AMD EPYC).", "r²SCAN+rVV10 relaxation in VASP, 6 runs (96 to 104 atoms): 336 to 429 s each on 16 vCPUs (AMD EPYC).", "r²SCAN response to a field in VASP, 4 runs (96 to 104 atoms): 905 to 1,572 s each on 16 vCPUs (AMD EPYC, Intel Xeon).", "r²SCAN+rVV10 force constants in VASP, 4 runs (96 to 104 atoms): 483 to 888 s each on 16 vCPUs (AMD EPYC, Intel Xeon).", "r²SCAN+rVV10 elastic constants in VASP, 6 runs (96 to 104 atoms): 642 to 934 s each on 16 vCPUs (AMD EPYC, Intel Xeon).", "HSE06 levels in VASP, 4 runs (96 to 104 atoms): 144 to 238 s each on 16 vCPUs (AMD EPYC, Intel Xeon).", "r²SCAN optical spectrum in VASP, 4 runs (96 to 104 atoms): 351 to 735 s each on 16 vCPUs (AMD EPYC, Intel Xeon)."]}